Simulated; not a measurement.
{"material": "amorphous SiO₂/largely crystalline HfO₂ with an oxide layer of 50% Ba and 50% Ta", "family": "dipole layers between amorphous silica and largely crystalline hafnia", "design": {"dopant": "Ta", "codopant": "Ba", "share": 50}, "added_cations_1e14_per_cm2": {"Ba": 3.63, "Ta": 3.63}, "method": "Learned potentials made this structure. NEP89 quenched the two films, and PET-MAD relaxed them, and then, with every mass set to 25 u, melted the middle of the stack at 5000 K, held it at 3200 K for 4.5 ps, cooled it to 1400 K in 9 ps and then to 100 K, and relaxed it. r²SCAN at 500 eV (PAW, Γ point, dipole correction) then relaxed it for up to 12 steps, towards 0.12 eV/Å. Atoms tagged 0 stayed where the potentials put them, and those tagged 2 moved as one body. The undoped stacks' and crystalline oxides' values were calculated beforehand in the DFT code, with the same PAW files. A threshold shift is the vacuum step of a blank, which is the same stack with a layer of HfO₂, less this stack's.", "check_against_measurements": "This method missed its check: for six elements, differences between mean shifts were 0.32 V off, where 0.25 was allowed and predicting no change gives 0.44. That supports a large change's direction, and not its size. The other quantities are unchecked. No measured shift was compared for Ba.", "limits": "There is no silicon channel, gate metal or fixed charge, and the layer was put at the interface by hand. The potentials have no explicit long-range electrostatics. PET-MAD's energies favour large dipoles more than r²SCAN's do, so it probably exaggerates differences between layers. The slab's free faces can set its gap. The melt's height is fixed by an assumed volume for each oxide, which the added thickness mostly repeats.", "note": "This is one small glass. Its step scatters from glass to glass by 0.6 to 1.2 V, depending on the layer, so only the mean of many is a prediction. A state's shares are as the DFT code divides it among the atoms, and another division would give other shares.", "zero_of_the_shifts": "The blank only adds HfO₂ to HfO₂, which should shift nothing, yet its vacuum step lies 0.26 ± 0.05 V from that of the stack with no layer, for an unknown cause. So the zero of these shifts is unsure by about that much, and those from the blank were mostly more negative than the measured ones.", "threshold_shift_of_all_cells_V": {"mean": -0.731, "standard_error": 0.082, "cells": 128, "mean_from_the_stack_with_no_layer": -0.466}, "r2SCAN": {"vacuum_step_hafnia_less_silica_eV": -0.106, "slab_gap_eV": 4.108, "highest_filled_state_shares": {"Si": 0.0, "O": 0.95, "Hf": 0.05, "Ta": 0.01, "Ba": 0.0}, "lowest_empty_state_shares": {"Si": 0.25, "O": 0.68, "Hf": 0.01, "Ta": 0.01, "Ba": 0.05}, "threshold_shift_V": -1.422, "largest_force_left_eV_per_angstrom": 0.113, "dopants": {"Ba": {"effective_coordination_number": 5.09, "oxygen_bond_angstrom": 2.687, "share_of_its_oxygens_on_Si": 0.5, "share_of_its_oxygens_on_Hf": 0.33}, "Ta": {"effective_coordination_number": 4.88, "oxygen_bond_angstrom": 1.93, "share_of_its_oxygens_on_Si": 0.16, "share_of_its_oxygens_on_Hf": 0.68}}, "Si_O_Si_bridges": 44, "oxygens_on_one_Si": 8, "O_O_bonds": 0}, "structure_from_the_learned_potentials": {"cell_angstrom": [10.5, 10.5, 30.0], "elements": "Si O O O O O O O O O Si O Si O O Si Si Si O O O O Si O O O O O Si O O Si O O O Si Si O O O O O O O O Si O Si O O Si Si Si O Si Si Si Si O O Si O O Si O O O Si O O Si O O O Hf Hf Hf O O Hf Hf O O O O Hf O O O Hf O O Hf O O O Hf O O Hf Hf Hf O Hf O O O O Hf O Hf O O O Hf Hf O O O O Hf O Hf O Hf O O O O Hf O O O O O O O Hf O O O O Hf Hf O O O Ta Ba Ta O O O O Ta Ta O Ba O O O O O Ba O Ba", "tags": "1011111110001011000010010010010011111100010010001011111110001100110001112112111111112222111212121212212112212222211121222121221212221121112112221111111111111111111111", "positions_angstrom": [[6.7, 3.907, 12.765], [1.604, 3.578, 8.745], [8.874, 1.712, 9.779], [10.406, 6.717, 11.78], [7.715, 4.575, 13.787], [8.068, 9.841, 10.061], [6.892, 10.356, 12.563], [6.296, 2.356, 13.307], [5.712, 9.06, 10.664], [5.848, 6.997, 9.108], [1.526, 3.075, 7.212], [8.261, 9.441, 5.48], [8.809, 2.61, 11.121], [1.726, 1.472, 7.146], [8.195, 8.176, 11.822], [1.548, 6.497, 11.388], [8.939, 3.014, 6.127], [4.393, 4.19, 7.154], [9.164, 0.213, 7.604], [5.529, 4.785, 6.095], [3.561, 10.396, 10.579], [5.599, 0.946, 6.309], [9.341, 0.075, 5.986], [7.631, 0.793, 14.938], [7.541, 5.536, 7.665], [2.897, 3.779, 6.548], [5.042, 7.251, 13.165], [0.413, 10.182, 5.724], [8.28, 0.438, 8.924], [1.773, 7.827, 10.486], [4.138, 5.215, 8.386], [7.196, 8.347, 6.113], [1.636, 5.038, 10.712], [5.56, 0.842, 19.553], [1.047, 10.398, 10.426], [7.454, 1.165, 13.383], [1.043, 9.019, 9.553], [5.152, 4.598, 12.773], [1.435, 9.415, 7.964], [3.192, 10.084, 6.076], [8.231, 4.339, 5.423], [10.227, 3.414, 10.983], [5.116, 2.912, 7.85], [6.744, 0.899, 8.639], [8.375, 6.552, 9.85], [7.1, 5.345, 6.105], [7.702, 2.66, 7.15], [7.386, 6.855, 8.609], [3.718, 7.945, 9.215], [7.171, 6.848, 5.425], [1.232, 3.518, 10.322], [4.393, 6.468, 9.357], [2.269, 0.638, 11.248], [7.494, 3.601, 11.317], [4.414, 9.346, 9.71], [9.285, 7.49, 10.8], [7.166, 9.357, 11.307], [1.708, 10.411, 6.708], [7.702, 8.119, 7.642], [9.097, 1.572, 5.335], [8.889, 7.614, 16.854], [2.595, 6.322, 12.647], [4.488, 10.1, 8.305], [6.295, 1.896, 7.447], [10.055, 8.386, 9.671], [2.443, 0.488, 12.808], [5.653, 8.899, 6.13], [4.717, 10.113, 6.696], [10.487, 3.394, 6.638], [2.125, 2.295, 10.96], [4.325, 6.08, 12.444], [4.26, 5.915, 10.835], [4.659, 6.009, 24.665], [1.058, 6.068, 20.983], [4.999, 5.972, 19.274], [6.098, 9.512, 23.138], [10.227, 2.581, 18.959], [3.541, 6.223, 20.571], [2.384, 4.597, 15.203], [7.336, 0.752, 20.563], [2.297, 7.946, 20.498], [6.397, 2.601, 21.05], [6.585, 2.034, 17.429], [6.322, 5.934, 20.926], [2.217, 6.011, 24.614], [0.847, 2.511, 23.133], [9.91, 9.51, 24.665], [4.983, 0.762, 22.847], [0.878, 4.247, 19.235], [4.831, 2.565, 18.788], [8.972, 9.384, 20.539], [10.232, 7.761, 22.85], [5.047, 9.485, 18.97], [4.984, 7.76, 22.851], [2.84, 0.76, 15.607], [10.233, 4.262, 22.849], [9.73, 9.743, 18.679], [2.217, 2.511, 24.606], [6.05, 7.708, 19.058], [8.764, 4.259, 24.242], [6.101, 2.51, 23.143], [7.638, 4.192, 20.451], [9.91, 6.01, 24.664], [7.648, 7.812, 20.484], [3.616, 9.575, 20.486], [4.983, 4.259, 22.85], [2.259, 0.758, 22.651], [8.73, 9.23, 16.735], [0.848, 6.012, 23.139], [2.217, 9.514, 24.611], [3.511, 4.258, 24.239], [7.468, 2.513, 24.621], [7.511, 4.256, 22.658], [3.315, 0.832, 18.461], [2.366, 4.211, 20.57], [10.281, 5.982, 19.358], [7.511, 0.766, 22.658], [1.056, 2.505, 20.988], [7.51, 7.76, 22.657], [4.658, 9.51, 24.662], [3.511, 0.759, 24.236], [8.954, 4.336, 18.759], [6.098, 6.009, 23.14], [5.744, 9.946, 16.984], [3.512, 7.759, 24.24], [7.468, 9.514, 24.611], [6.329, 9.398, 21.009], [2.261, 4.262, 22.652], [1.193, 9.549, 21.116], [8.762, 7.76, 24.241], [9.912, 2.509, 24.662], [10.232, 0.76, 22.847], [0.987, 9.681, 17.165], [0.717, 7.917, 19.112], [4.659, 2.508, 24.665], [6.138, 4.251, 18.994], [0.725, 0.697, 19.178], [2.32, 0.75, 20.55], [7.468, 6.012, 24.613], [8.75, 2.253, 20.305], [8.828, 6.044, 20.716], [2.26, 7.76, 22.656], [0.848, 9.511, 23.137], [8.764, 0.76, 24.241], [8.793, 7.45, 18.522], [3.576, 4.34, 18.906], [3.552, 2.474, 20.493], [1.931, 0.879, 17.159], [3.336, 2.621, 13.911], [3.138, 4.723, 16.882], [8.089, 6.584, 15.97], [10.462, 7.267, 16.498], [4.146, 3.061, 16.846], [4.634, 5.835, 17.056], [1.811, 7.831, 17.168], [7.381, 0.444, 16.915], [3.314, 8.182, 18.428], [6.81, 4.454, 16.297], [1.818, 5.946, 17.659], [8.746, 1.702, 12.511], [2.614, 7.862, 15.576], [1.081, 2.533, 17.201], [9.209, 1.128, 17.697], [4.194, 9.299, 14.278], [7.582, 10.161, 18.767], [10.105, 5.671, 14.413]]}, "structure_after_r2SCAN": {"cell_angstrom": [10.5, 10.5, 30.0], "elements": "Si O O O O O O O O O Si O Si O O Si Si Si O O O O Si O O O O O Si O O Si O O O Si Si O O O O O O O O Si O Si O O Si Si Si O Si Si Si Si O O Si O O Si O O O Si O O Si O O O Hf Hf Hf O O Hf Hf O O O O Hf O O O Hf O O Hf O O O Hf O O Hf Hf Hf O Hf O O O O Hf O Hf O O O Hf Hf O O O O Hf O Hf O Hf O O O O Hf O O O O O O O Hf O O O O Hf Hf O O O Ta Ba Ta O O O O Ta Ta O Ba O O O O O Ba O Ba", "tags": "1011111110001011000010010010010011111100010010001011111110001100110001112112111111112222111212121212212112212222211121222121221212221121112112221111111111111111111111", "positions_angstrom": [[6.549, 3.984, 12.593], [1.604, 3.578, 8.745], [8.845, 1.751, 9.733], [10.366, 6.761, 11.755], [7.531, 4.531, 13.708], [8.043, 9.843, 10.052], [6.812, 10.389, 12.486], [6.033, 2.423, 12.885], [5.663, 9.056, 10.618], [5.848, 6.997, 9.108], [1.526, 3.075, 7.212], [8.261, 9.441, 5.48], [8.715, 2.712, 11.034], [1.726, 1.472, 7.146], [8.137, 8.18, 11.798], [1.499, 6.54, 11.381], [8.939, 3.014, 6.127], [4.393, 4.19, 7.154], [9.164, 0.213, 7.604], [5.529, 4.785, 6.095], [3.473, 10.395, 10.506], [5.599, 0.946, 6.309], [9.341, 0.075, 5.986], [7.187, 1.128, 14.77], [7.541, 5.536, 7.665], [2.897, 3.779, 6.548], [4.957, 7.426, 13.08], [0.413, 10.182, 5.724], [8.28, 0.438, 8.924], [1.748, 7.86, 10.462], [4.138, 5.215, 8.386], [7.196, 8.347, 6.113], [1.59, 5.068, 10.717], [4.807, 1.194, 19.209], [0.967, 10.427, 10.389], [7.207, 1.303, 13.184], [1.004, 9.036, 9.54], [5.048, 4.749, 12.752], [1.435, 9.415, 7.964], [3.192, 10.084, 6.076], [8.231, 4.339, 5.423], [10.159, 3.476, 10.924], [5.116, 2.912, 7.85], [6.744, 0.899, 8.639], [8.373, 6.552, 9.839], [7.1, 5.345, 6.105], [7.702, 2.66, 7.15], [7.386, 6.855, 8.609], [3.685, 7.945, 9.133], [7.171, 6.848, 5.425], [1.18, 3.556, 10.312], [4.38, 6.491, 9.322], [2.203, 0.65, 11.199], [7.431, 3.758, 11.165], [4.361, 9.338, 9.692], [9.25, 7.523, 10.784], [7.104, 9.36, 11.28], [1.708, 10.411, 6.708], [7.702, 8.119, 7.642], [9.097, 1.572, 5.335], [8.119, 8.003, 16.548], [2.566, 6.423, 12.607], [4.488, 10.1, 8.305], [6.295, 1.896, 7.447], [10.02, 8.399, 9.639], [2.398, 0.482, 12.745], [5.653, 8.899, 6.13], [4.717, 10.113, 6.696], [10.487, 3.394, 6.638], [2.045, 2.315, 10.951], [4.254, 6.222, 12.395], [4.206, 5.975, 10.798], [3.843, 6.386, 24.313], [0.258, 6.451, 20.659], [4.187, 6.381, 18.891], [5.282, 9.889, 22.786], [9.509, 2.96, 18.702], [2.74, 6.552, 20.227], [1.76, 4.728, 14.799], [6.562, 1.16, 20.236], [1.508, 8.292, 20.18], [5.572, 3.002, 20.654], [5.93, 2.431, 17.183], [5.499, 6.319, 20.566], [1.402, 6.388, 24.262], [0.032, 2.888, 22.781], [9.094, 9.887, 24.313], [4.167, 1.138, 22.495], [0.111, 4.669, 18.908], [4.133, 2.95, 18.5], [8.248, 9.664, 20.256], [9.416, 8.138, 22.498], [4.264, 9.855, 18.662], [4.168, 8.136, 22.5], [2.177, 1.04, 15.383], [9.418, 4.638, 22.497], [9.043, 10.081, 18.431], [1.402, 2.888, 24.254], [5.281, 8.089, 18.696], [7.948, 4.636, 23.89], [5.285, 2.887, 22.791], [6.838, 4.597, 20.098], [9.094, 6.387, 24.313], [6.857, 8.188, 20.148], [2.838, 9.911, 20.16], [4.167, 4.636, 22.499], [1.443, 1.135, 22.299], [8.027, 9.618, 16.476], [0.033, 6.388, 22.787], [1.402, 9.891, 24.26], [2.695, 4.635, 23.887], [6.652, 2.89, 24.269], [6.695, 4.633, 22.306], [2.58, 1.122, 18.159], [1.601, 4.598, 20.224], [9.462, 6.35, 19.058], [6.695, 1.143, 22.306], [0.257, 2.88, 20.618], [6.694, 8.137, 22.305], [3.842, 9.886, 24.31], [2.696, 1.136, 23.884], [8.181, 4.71, 18.429], [5.282, 6.386, 22.789], [5.08, 10.33, 16.701], [2.696, 8.136, 23.888], [6.652, 9.891, 24.26], [5.547, 9.778, 20.648], [1.445, 4.639, 22.3], [0.401, 9.911, 20.746], [7.947, 8.137, 23.889], [9.096, 2.886, 24.31], [9.416, 1.137, 22.495], [0.278, 10.004, 16.884], [-0.026, 8.221, 18.765], [3.843, 2.885, 24.313], [5.364, 4.684, 18.624], [0.008, 1.067, 18.86], [1.579, 1.105, 20.218], [6.652, 6.388, 24.262], [7.968, 2.65, 19.983], [8.02, 6.395, 20.414], [1.445, 8.137, 22.304], [0.032, 9.888, 22.785], [7.948, 1.137, 23.889], [8.016, 7.805, 18.215], [2.803, 4.698, 18.542], [2.767, 2.845, 20.147], [1.192, 1.217, 16.868], [3.077, 2.744, 13.764], [2.409, 4.974, 16.514], [7.29, 7.007, 15.663], [9.687, 7.643, 16.212], [3.509, 3.36, 16.534], [3.853, 6.158, 16.647], [1.057, 8.142, 16.826], [6.739, 0.845, 16.678], [2.583, 8.424, 18.105], [6.141, 4.847, 15.99], [1.024, 6.211, 17.126], [8.57, 1.818, 12.418], [1.83, 8.195, 15.217], [0.465, 2.948, 16.957], [8.554, 1.505, 17.414], [3.872, 9.351, 14.342], [6.933, 10.563, 18.509], [9.708, 5.826, 14.39]]}, "run_times": ["melt and quench of 2 cells with the learned potential PET-MAD, 64 runs (166 atoms): 1,967 to 9,373 s each on 4 vCPUs (AMD EPYC, Intel Xeon).", "r²SCAN relaxation, 128 runs (166 atoms): 128 to 1,095 s each on 16 vCPUs (AMD EPYC, Intel Xeon).", "HSE06 single point, 4 runs (166 atoms): 546 to 1,048 s each on 16 vCPUs (AMD EPYC, Intel Xeon)."]}